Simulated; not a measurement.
{"formula": "Ag2Au6Ga", "space_group": "Immm", "property": "optical response and colour of a metal", "method": {"name": "r²SCAN", "program": "dft", "known_error": "In our tests on 21 metals, its reflectance near 633 nm missed the measured one by 4 percentage points in the median, but by 19 to 28 in copper, TiN and AuAl₂, and in an earlier test by 38 in VN."}, "notes": ["The spectrum is that of independent particles, without local fields or spin–orbit coupling. The free electrons' damping isn't calculated, but taken as 0.1 eV. The transitions between bands are smeared by 0.1 eV, and their lifetimes, which would smooth peaks and dips, are left out.", "A reflectance is a flat surface's at normal incidence, and the colour is that of its mirror reflection in daylight. They and ε are means over polarisations. The film is free-standing and has that mean ε, and the sunlight is AM1.5G. The sphere is far smaller than the wavelength, and a value for a range is a mean over photon energy.", "r²SCAN puts the filled d bands of Ag and Au too high, so any transitions from them begin too low, in a true metal by some tenths of an eV.", "The lowest plasmon is taken as the first energy at which ε₁ rises through zero with an ε₂ under 2, or under 5 if that zero is sharp."], "structure": {"cell": {"a": 4.195, "b": 7.862, "c": 10.73}, "sites": [["Ag", "4i", 0, 0, 0.1372], ["Au", "4g", 0, 0.3052, 0], ["Au", "8l", 0, 0.2477, 0.3315], ["Ga", "2c", 0.5, 0.5, 0]], "relaxed_in": "r²SCAN", "starting_structure": "a calculated one from the Alexandria database"}, "values": {"unscreened_plasma_energy_of_free_electrons_eV": 5.91, "least_unscreened_plasma_energy_over_polarisations_eV": 4.95, "polarisation_of_plasmon_and_onset": "along a", "lowest_plasmon_eV": null, "interband_onset_eV": null, "reflectance_percent": {"450 nm": 58, "550 nm": 70, "633 nm": 74, "650 nm": 75}, "permittivity_at_633_nm": {"ε1": -14, "ε2": 12}, "interband_ε2": {"0.5 eV": 74, "0.75 eV": 54, "1 eV": 44, "1.25 eV": 28, "1.5 eV": 20, "2 eV": 11, "3 eV": 6.8, "5 eV": 4.7}, "plasmonic_quality_−ε1/ε2_at_633_nm": 1.2, "colour_CIELAB": {"L*": 87, "a*": 0, "b*": 10, "C*": 10}, "sunlight_absorbed_by_an_opaque_piece_percent": 27, "daylight_through_a_10_nm_film_percent": 35, "width_of_hyperbolic_range_eV": 0.0, "absorption_of_a_small_sphere_in_water_um2_per_um3": {"400 to 700 nm": 25, "700 to 1350 nm": 3.2}, "mean_interband_ε2_from_800_to_2500_nm": 42}, "ground_state": {"method": "r²SCAN", "program": "dft", "energy_above_hull_meV_per_atom": 93, "magnetic_order": "none"}, "notes_on_the_results": {"notes": ["The free electrons' plasma energy is 5.91 eV (6.8 along a, 4.9 along b and 5.8 along c). The plasmon is given for light polarised along a, where the crystal conducts best. That polarisation's ε₁ first rises through zero at 8.40 eV, but with an ε₂ of 2.4 that is too damped to count as a plasmon. With such a loss a zero counts only if its width is under a fifth of its energy, and this one's width is 7.44 eV. That polarisation has no plasmon up to 22 eV.", "For light polarised along a, the ε₂ of the transitions between bands is already over 1 at 0.3 eV, the lowest energy that is looked at, so no onset is given.", "At 633 nm, by axis, ε is −19 + 7.8i along a, −11 + 11i along b and −12 + 16i along c. Depending on the polarisation, it reflects 85% along a, 70% along b and 68% along c, a contrast of 16 points by the unrounded values.", "The absorption of a small sphere of it in water has no strong, clear peak between 0.5 and 5 eV, but rises to 89 μm² per μm³ by 5 eV. The sphere's plasmon needs ε₁ near −3.5 and a small ε₂.", "From 6.30 eV to 8 eV, the highest that is looked at, ε₁ is negative for one polarisation and positive for another. But to count as hyperbolic it has to be larger in size than ε₂ in both, and no such range is 0.05 eV wide. Within that stretch it comes nearest at 7.88 eV, where ε is −0.24 + 2.6i along a, 0.16 + 3.1i along b and 0.20 + 2.2i along c."]}, "run_times": {"this_property": ["r²SCAN single point with independent-particle optics (9 atoms, 384 k-points, 96-point k-mesh for the optics, 136 bands, k·p interpolation between the k-points): 2.3 min on 4 vCPUs (Intel Xeon)."]}}